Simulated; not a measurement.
{"formula": "Mg2Pd3Cu3", "space_group": "Pmmm", "property": "relaxed structure and formation energy", "method": {"name": "r²SCAN", "program": "dft", "known_error": "On alloys and other crystals with few anions or none in our tests, it missed measured formation enthalpies by 0.05 eV per atom and volumes by 1.5% on average. Its competing phases and elements may have used any of our builds. Put on one zero, their energies agreed within 0.13 meV per atom in nine of ten, but about one magnetic run in fifty ended in another state."}, "notes": ["A learned potential took the relaxation's first steps, and DFT finished it. No distortion of lower symmetry was looked for, except any that an order of spins or orbitals brings, so the crystal may be unstable against one.", "The hull is built from a list of measured and predicted phases of these elements, in the same method. Most of those were relaxed by a learned potential and then loosely by DFT, which in a few left the potential's cell as it was.", "In our tests the cohesive energies of 22 transition metals missed by 0.4 eV per atom on average, and a compound carries its elements' errors in proportion.", "The states at the Fermi level are averaged over about 0.1 eV.", "A label such as Pd1 counts that element's sites, in the structure's order.", "The formation energy is relative to hcp Mg, fcc Pd (ferromagnetic in r²SCAN, unlike the real metal; the moments lower that metal by about 10 meV per Pd atom) and fcc Cu.", "Our list of phases has no other structure of this formula, so none was compared."], "structure": {"cell": {"a": 3.899, "b": 4.002, "c": 7.146}, "sites": [["Mg", "2q", 0, 0, 0.2477], ["Pd", "1b", 0.5, 0, 0], ["Pd", "1d", 0.5, 0, 0.5], ["Pd", "1e", 0, 0.5, 0], ["Cu", "1g", 0, 0.5, 0.5], ["Cu", "2t", 0.5, 0.5, 0.2553]], "relaxed_in": "r²SCAN", "before_relaxation": {"source": "a calculated one from the Alexandria database", "space_group": "Pmmm", "cell": {"a": 3.902, "b": 4.032, "c": 7.338}, "sites": [["Mg", "2q", 0, 0, 0.2479], ["Pd", "1b", 0.5, 0, 0], ["Pd", "1d", 0.5, 0, 0.5], ["Pd", "1e", 0, 0.5, 0], ["Cu", "1g", 0, 0.5, 0.5], ["Cu", "2t", 0.5, 0.5, 0.2555]]}}, "values": {"formation_energy_eV_per_atom": -0.378, "energy_above_hull_meV_per_atom": 43, "cohesive_energy_eV_per_atom": 3.8, "band_gap_eV": 0.0, "states_at_fermi_level_per_eV_per_atom": 0.21, "unenhanced_sommerfeld_coefficient_mJ_per_K2_per_mol_of_atoms": 0.49, "density_g_per_cm3": 8.32, "volume_Å3_per_atom": 13.94, "magnetic_order": "none", "dimensions_of_bonding": 3, "is_polar": false, "nearest_neighbours_Å": {"Cu–Cu": 2.62, "Mg–Pd": 2.63, "Pd–Cu": 2.66}, "neighbours": {"Mg": "6 Pd (2 at 2.63, 2 at 2.66 and 2 at 2.67 Å) and 6 Cu (2 at 2.69 and 4 at 2.79 Å) [cuboctahedron]", "Pd1": "4 Mg at 2.63 Å, 4 Cu at 2.71 Å and 4 Pd at 2.79 Å [cuboctahedron]", "Pd2": "4 Mg at 2.66 Å and 8 Cu (4 at 2.66 and 4 at 2.79 Å) [cuboctahedron]", "Pd3": "4 Cu at 2.67 Å, 4 Mg at 2.67 Å and 4 Pd at 2.79 Å [cuboctahedron]", "Cu1": "4 Cu at 2.62 Å, 4 Mg at 2.69 Å and 4 Pd at 2.79 Å [cuboctahedron]", "Cu2": "2 Cu at 2.62 Å, 6 Pd (2 at 2.66, 2 at 2.67 and 2 at 2.71 Å) and 4 Mg at 2.79 Å [cuboctahedron]"}, "shortest_distances_of_other_pairs_Å": {"Mg–Mg": 3.54}, "lowest_mixture_of_other_formulas": [{"formula": "Mg2Pd3Cu", "space_group": "P-3m1", "share_of_atoms": 0.75, "formation_energy_eV_per_atom": -0.56, "structure_is_from": "Alexandria"}, {"formula": "Cu", "share_of_atoms": 0.25}], "energy_above_that_mixture_meV_per_atom": 43}, "notes_on_the_results": {"notes": ["No lower state came from starting with parallel spins."]}, "run_times": {"relaxation_and_ground_state": ["The learned potential PET-MAD, first guess at the structure, which DFT may not use (8 atoms): 12 s on 4 vCPUs (AMD EPYC).", "r²SCAN single point, 5 runs (8 atoms): from 9 s (72 k-points, spin-polarised) to 21 s (810 k-points) on 4 vCPUs (AMD EPYC), summing to 68 s.", "r²SCAN relaxation, 2 runs (8 atoms): 9 s (336 k-points, 5 steps) and 9 s (810 k-points, 4 steps) on 16 vCPUs (AMD EPYC).", "r²SCAN single point with band energies (8 atoms, 392 k-points, bands at 338 k-points): 9 s on 16 vCPUs (AMD EPYC).", "Together these used 13 vCPU-minutes."]}}